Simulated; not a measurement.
{"formula": "C15H10ClNO", "space_group": "P-1", "property": "Bader charges", "method": {"name": "r²SCAN+rVV10, with Bader's analysis of the density", "program": "our DFT code", "known_error": "In our tests on over 100 crystals, our DFT code's and VASP's mean charges of an element differed by 0.01 e in the median, and by about 0.3 e at most, in perchlorates, where our DFT code's match a calculation with all the electrons."}, "notes": ["Sites are numbered by element in the order of the structure's list, and are given only where an element's atoms differ by 0.05 e or more.", "A Bader charge is not an oxidation state: in a salt it's usually smaller, and in an alloy it also counts how the atoms share the space.", "Our own script averages the atoms' charges, and gives any maximum of the density on a bond between two like atoms of a non-metal or metalloid to those atoms.", "The remaining notes are on the crystal's structure and ground state.", "In a crystal of molecules, the gap in r²SCAN+rVV10 was typically 35 to 45% narrower than by G₀W₀ in our tests."], "structure": {"cell": {"a": 5.669, "b": 7.025, "c": 14.404, "alpha": 79.02, "beta": 82.17, "gamma": 89.86}, "sites": [["C", "2i", 0.0145, 0.0031, 0.3107], ["C", "2i", 0.0342, 0.9005, 0.8539], ["C", "2i", 0.1031, 0.0973, 0.2191], ["C", "2i", 0.1775, 0.6009, 0.2027], ["C", "2i", 0.1841, 0.5164, 0.2978], ["C", "2i", 0.1995, 0.2595, 0.4957], ["C", "2i", 0.2108, 0.0877, 0.6706], ["C", "2i", 0.2577, 0.9908, 0.8373], ["C", "2i", 0.3034, 0.1834, 0.5742], ["C", "2i", 0.3452, 0.0844, 0.7454], ["C", "2i", 0.3726, 0.5902, 0.1341], ["C", "2i", 0.3882, 0.4221, 0.3252], ["C", "2i", 0.3946, 0.3291, 0.4247], ["C", "2i", 0.4156, 0.5869, 0.7439], ["C", "2i", 0.4244, 0.5044, 0.8389], ["H", "2i", 0.0122, 0.2663, 0.4888], ["H", "2i", 0.0189, 0.6746, 0.1824], ["H", "2i", 0.0306, 0.5231, 0.351], ["H", "2i", 0.1199, 0.0021, 0.3682], ["H", "2i", 0.2755, 0.1708, 0.2045], ["H", "2i", 0.2589, 0.6624, 0.7229], ["H", "2i", 0.2729, 0.5165, 0.892], ["H", "2i", 0.3614, 0.9885, 0.8953], ["H", "2i", 0.3654, 0.6538, 0.0598], ["H", "2i", 0.5181, 0.1572, 0.7318], ["O", "2i", 0.4573, 0.7942, 0.4472], ["N", "2i", 0.4, 0.7022, 0.5422], ["Cl", "2i", 0.0774, 0.2209, 0.032]], "relaxed_in": "r²SCAN+rVV10", "starting_structure": "a measured one from the Crystallography Open Database"}, "values": {"mean_charges_e": {"C": 0.05, "H": 0.08, "O": -0.79, "N": -0.58, "Cl": -0.26}, "charges_of_unlike_sites_e": {"C1": -0.02, "C2": 0.03, "C3": 0.01, "C4": -0.04, "C5": -0.04, "C6": 0.0, "C7": 0.02, "C8": 0.01, "C9": 0.45, "C10": -0.02, "C11": -0.04, "C12": -0.01, "C13": 0.55, "C14": -0.04, "C15": -0.05, "H1": 0.14, "H2": 0.06, "H3": 0.07, "H4": 0.09, "H5": 0.09, "H6": 0.08, "H7": 0.05, "H8": 0.08, "H9": 0.05, "H10": 0.09}, "mean_basin_volumes_Å3": {"C": 10.4, "H": 6.2, "O": 13.3, "N": 14.9, "Cl": 30.2}}, "ground_state": {"method": "r²SCAN+rVV10", "program": "our DFT code", "energy_above_hull_meV_per_atom": 298, "magnetic_order": "none"}, "run_times": {"this_property": ["Our DFT code, r²SCAN+rVV10 single point with Bader charges (56 atoms, 80 k-points): 29 s on 16 vCPUs (AMD EPYC)."]}}